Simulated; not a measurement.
{"formula": "K2UO4", "space_group": "I4/mmm", "property": "point defect", "of": {"defect": "Sr on K's site"}, "method": {"name": "r²SCAN supercell at one k-point, searched from several starting structures in PBEsol, corrected for its size, and set against HSE06's band edges", "program": "VASP 6.6.1, with our DFT code for the band edges and the permittivity, and pydefect 0.10.1 for the correction"}, "notes": ["Charges from +1 to −1 were calculated, in a supercell of 49 atoms whose images lie 9.5 Å apart. There, at one mean-value k-point, away from Γ, VASP relaxed ten defect structures with PBEsol, and then, with r²SCAN, the best at each charge that the defect held. A relaxation stops, often at its first step in the second functional, once it is predicted to gain under 4 meV more in the first or 8 meV in the second, and that gain is counted. One that runs out of steps may have up to 50 meV left. The size correction (after Kumagai and Oba) uses a static permittivity of 6.1 to 14.8 by axis.", "The remaining notes are on the crystal's structure and ground state.", "Where empty 5f levels set the gap, that in r²SCAN can be far narrower than a hybrid functional's, and we haven't tested it against measurement.", "With spin–orbit coupling a gap in r²SCAN is usually too narrow, so it needn't be nearer the real one than the gap without."], "caution": "Some of these results are doubtful; see the notes after them.", "structure": {"cell": {"a": 4.34, "c": 13.2}, "sites": [["K", "4e", 0, 0, 0.3491], ["U", "2a", 0, 0, 0], ["O", "4c", 0, 0.5, 0], ["O", "4e", 0, 0, 0.146]], "relaxed_in": "r²SCAN", "starting_structure": "a measured one from the Crystallography Open Database"}, "values": {"host_band_gap_eV": 3.92, "stable_charges": [1, 0], "transition_levels": [{"charges": "+1/0", "above_valence_band_eV": 2.79, "below_conduction_band_eV": 1.13}], "formation_energy_with_fermi_level_at_valence_band_top_eV": {"+1": -2.43, "0": 0.36}, "formation_energy_with_fermi_level_in_mid_gap_eV": -0.47, "growth_for_these_energies": {"favours_the_defect": "most", "chemical_potentials_from_elements_at_0_K_eV": {"Sr": -3.14, "K": -0.96}, "in_equilibrium_with": ["solid KUO₃ from the Materials Project", "solid Sr₃UO₆ from the Materials Project", "solid K₃Sr₂UO₆ from Alexandria"]}, "unpaired_electrons": {"+1": 0, "0": 1}, "capture_of_a_carrier": {"charge_before": 0, "captures": "hole", "zero_phonon_line_eV": 2.79, "relaxation_energy_eV": 0.35, "mean_phonon_energy_meV": null, "huang_rhys_factor": null, "classical_barrier_to_nonradiative_capture_eV": null, "emission_peak_if_radiative_eV": 2.44, "emission_width_at_300_K_eV": 0.32}}, "ground_state": {"method": "r²SCAN", "program": "our DFT code", "energy_above_hull_meV_per_atom": 0, "magnetic_order": "none"}, "notes_on_the_results": {"notes": ["Aligned by the mean electrostatic potential, HSE06's valence-band top lies 0.82 eV below r²SCAN's, and its conduction-band bottom 0.86 eV above r²SCAN's, whose gap is 2.24 eV with the supercell's settings. These values leave out spin–orbit coupling, which narrows the ground state's gap by 0.57 eV. Unless it is said below, a deep level stays put while those edges move, so its depth changes by that edge's shift.", "At a charge of +1, it has 9 O at 2.60 to 2.92 Å, where K had 9 O at 2.68 to 3.07 Å. At a charge of 0, with one unpaired electron and 77% of the atoms' spin on three U, it has 9 O at 2.58 to 2.93 Å, where K had 9 O at 2.68 to 3.07 Å.", "At a charge of 0 the defect can capture a hole from the valence-band top, which frees 2.79 eV. The atoms then move, by 0.5 amu^½ Å in mass-weighted distance, and give 0.35 eV to phonons, so the emission peaks at 2.44 eV. Of that relaxation, 0.27 eV is the correction for the cell's size, mostly for the ions' polarisation beyond it. The motion and its forces are only those within the cell. They relax too little within the cell for the phonons' energy to be told from noise, but by a classical estimate the band is 0.32 eV wide at half its height at 300 K. As it came, that energy is 85 meV, for a Huang–Rhys factor of 4.1, which is only for information. The two states' parabolas cross 4.3 eV up, which is the classical barrier to capture without light. Any error in HSE06's gap passes into these energies. With so little relaxation the barrier can't be told from noise either. The hole is taken from its band's edge, though by this method it first traps itself in this crystal, by 0.36 eV, which would lower the zero-phonon line by as much. In our tests in GaN, this method's emission peaks were 0.15 to 0.9 eV too low.", "Much of the conduction-band bottom lies on U, whose 5f levels r²SCAN misplaces, so the defect's levels are less sure than usual. At a charge of −1 the extra electrons spread widely from each of the search's usual starting structures that settled in PBEsol, whose conduction band lies too low. A DX centre isn't ruled out.", "O₂ is taken as no richer than at 1000 K and 1 bar, and all else is at 0 K. With the Fermi level less than 2.43 eV above the valence-band top its energy is below zero, so it would form until it had pushed the Fermi level back.", "Only the nearest neighbours are listed, so longer bonds may be left out. HSE06 often makes so wide a gap too narrow, by a few tenths of an eV or, in the widest, by over 2 eV, so levels may lie further from one edge or both than is given, and one just inside the true gap may be missed. The edges' error also passes into the formation energies of charged states, and of those with a shallow or localised carrier."], "on_the_method": {"known_error": "Twenty donors' levels were 0.15 eV from measured ones on average, but the seven deeper than 0.1 eV were 0.4 off and the worst 1.4; formation energies were 0.5 eV off for Schottky and Frenkel pairs, nearly all in halides, and a like calculation of neutral oxygen vacancies was 0.8 eV off."}}, "run_times": {"this_property": ["Our DFT code, r²SCAN single point (7 atoms, 72 k-points): 5 s on 4 vCPUs (AMD EPYC).", "Our DFT code, HSE06 single point (7 atoms, 72 k-points): 16 s on 16 vCPUs (AMD EPYC).", "Our DFT code, r²SCAN single point with band energies (7 atoms, 147 k-points, bands at 4 k-points): 8 s on 4 vCPUs (AMD EPYC).", "Our DFT code, r²SCAN DFPT Γ-point phonons, permittivity and Born charges with their ground state (7 atoms, 147 k-points, 256-point k-mesh for the field's response in a reduced basis, 576-point k-mesh for the sum of the electric susceptibility): 1.9 min on 16 vCPUs (AMD EPYC).", "pydefect, finite-size charge corrections, 11 runs: 2 to 3 s each on 4 vCPUs (AMD EPYC), summing to 28 s.", "Its runs, timed or not, include those on the perfect crystal, and any on an element, but not those behind its hull of competing phases."]}}